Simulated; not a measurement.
{"formula": "WPt2Cu", "space_group": "P4/mmm", "property": "orbital make-up of the electronic states", "method": {"name": "r²SCAN, with Löwdin's projections of the states", "program": "our DFT code", "known_error": "In our tests on 61 crystals, our DFT code and VASP agreed within 0.05 eV on a centre and 1 point on a share nine times in ten, but another choice of orbitals often changes a share by 10 to 60% of itself, and typically moves a centre by 0.1 eV, or by 0.3 for an early metal's d and 0.7 for a metal's p."}, "notes": ["Our DFT code projects the states on free atoms' orbitals, made orthogonal by Löwdin's method, and our own script averages over energy, so counts and shares are approximate.", "A shell's centre is the mean energy of the middle 80% of its filled states, over all its element's atoms, and its marks are the means around their 10% and 90% points. Its count includes its share of the bonds, so a formally empty shell has one too.", "Energies are from the Fermi level, and states are counted down to −12 eV, or −17 for W 5d. A shell may have gaps between its marks, so its centre is a mean and needn't be a level. Weight in a distant band can pull a mark far out, and the centre too.", "Densities of states are of both spins, and are converged to about 5%, except beside narrow peaks and in dips. Those at the Fermi level are averaged over about 0.1 eV, so beside a steep edge they take in its tail.", "The rest of the states lies in shells that aren't named, such as most elements' outer s, or in no orbital, as between the atoms. Most metals' empty p shells aren't projected on, so their neighbours' counts and shares take in part of that weight.", "These states are calculated without spin–orbit coupling, which would split Pt 5d and W 5d."], "structure": {"cell": {"a": 2.776, "c": 7.455}, "sites": [["W", "1a", 0, 0, 0], ["Pt", "2h", 0.5, 0.5, 0.2563], ["Cu", "1b", 0, 0, 0.5]], "relaxed_in": "r²SCAN", "starting_structure": "a calculated one from the Alexandria database"}, "values": {"filled_shells": {"W 5d": {"electrons_per_atom": 4.9, "centre_eV": -3.42, "lower_mark_eV": -6.6, "upper_mark_eV": -0.6}, "Pt 5d": {"electrons_per_atom": 8.9, "centre_eV": -4.1, "lower_mark_eV": -6.4, "upper_mark_eV": -1.4}, "Cu 3d": {"electrons_per_atom": 9.7, "centre_eV": -2.42, "lower_mark_eV": -4.3, "upper_mark_eV": -1.3}}, "states_at_the_fermi_level_per_eV_per_atom": 0.46, "mean_states_per_eV_per_atom_in_ranges_from_the_fermi_level": {"−1.5 to 0 eV": 0.87, "−0.3 to 0 eV": 0.52, "0 to 0.3 eV": 0.37, "0 to 1.5 eV": 0.48}, "shares_at_the_fermi_level_percent": {"W 5d": 42, "Pt 5d": 40, "Cu 3d": 7, "the rest": 11}, "states_at_the_fermi_level_per_eV_per_atom_of_its_element": {"W 5d": 0.78, "Pt 5d": 0.37, "Cu 3d": 0.13}}, "ground_state": {"method": "r²SCAN", "program": "our DFT code", "energy_above_hull_meV_per_atom": 1, "magnetic_order": "none"}, "notes_on_the_results": {"notes": ["Within 1.5 eV of the Fermi level the density of states, per eV and atom and averaged over about 0.1 eV, is highest (1.65) at −1.45 eV. Within 1.5 eV of the Fermi level it is lowest (0.36) at +0.20 eV."]}, "run_times": {"this_property": ["Our DFT code, r²SCAN single point with density of states (4 atoms, 845 k-points, 5,184-point k-mesh for the density of states): 28 s on 4 vCPUs (AMD EPYC)."]}}